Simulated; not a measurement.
{"formula": "CsTlSn2Cl6", "space_group": "C2/c", "property": "relaxed structure and formation energy", "method": {"name": "r²SCAN+rVV10", "program": "our DFT code"}, "notes": ["The values with spin–orbit coupling rest on a further run, with no atom moved. All the others leave it out. In our tests on six compounds, our DFT code and VASP differed by 0.01 eV per atom on average in the coupling's effect on the formation energy.", "The hull is built from a list of measured and predicted phases of these elements, in the same method. Most of those were relaxed by a learned potential and then loosely by DFT, which in a few left the potential's cell as it was.", "Without spin–orbit coupling, which lowers free atoms of Tl, Pb, Bi and Po, the cohesive energy is too high.", "A label such as Cl1 counts that element's sites, in the structure's order.", "The formation energy is relative to bcc Cs, hcp Tl, grey Sn and Cl₂ molecules.", "Our list of phases has no other structure of this formula, so none was compared.", "Without spin–orbit coupling, the gap in r²SCAN+rVV10 of a halide of Tl or Pb is typically about 10% too narrow.", "With spin–orbit coupling a gap in r²SCAN+rVV10 is usually too narrow, so it needn't be nearer the real one than the gap without."], "structure": {"cell": {"a": 15.624, "b": 9.675, "c": 11.412, "beta": 130.97}, "sites": [["Cs", "4e", 0, 0.1401, 0.25], ["Tl", "4e", 0, 0.677, 0.25], ["Sn", "8f", 0.1968, 0.4532, 0.6991], ["Cl", "8f", 0.0855, 0.323, 0.0858], ["Cl", "8f", 0.1238, 0.0879, 0.661], ["Cl", "8f", 0.1833, 0.4293, 0.4649]], "relaxed_in": "r²SCAN+rVV10", "before_relaxation": {"source": "a calculated one from the Alexandria database", "space_group": "C2/c", "cell": {"a": 15.946, "b": 10.286, "c": 11.759, "beta": 129.02}, "sites": [["Cs", "4e", 0, 0.1682, 0.25], ["Tl", "4e", 0, 0.6895, 0.25], ["Sn", "8f", 0.204, 0.4777, 0.6864], ["Cl", "8f", 0.1008, 0.3084, 0.0862], ["Cl", "8f", 0.1163, 0.091, 0.6864], ["Cl", "8f", 0.1831, 0.441, 0.4523]]}}, "values": {"formation_energy_eV_per_atom": -1.445, "energy_above_hull_meV_per_atom": 36, "cohesive_energy_eV_per_atom": 3.24, "band_gap_eV": 2.74, "gap_is_direct": true, "least_direct_gap_eV": 2.74, "density_g_per_cm3": 4.02, "volume_Å3_per_atom": 32.56, "magnetic_order": "none", "formation_energy_with_spin_orbit_eV_per_atom": -1.422, "band_gap_with_spin_orbit_eV": 2.56, "least_direct_gap_with_spin_orbit_eV": 2.56, "dimensions_of_bonding": 3, "is_polar": false, "nearest_neighbours_Å": {"Sn–Cl": 2.5, "Tl–Cl": 3.12, "Cs–Cl": 3.42}, "neighbours": {"Cs": "10 Cl at 3.42 to 3.80 Å", "Tl": "6 Cl (2 at 3.12, 2 at 3.28 and 2 at 3.54 Å) and 2 Sn at 3.70 Å", "Sn": "3 Cl (1 at 2.50, 1 at 2.54 and 1 at 2.55 Å) and 1 Tl at 3.70 Å [SnCl₃, with angles of 89 and 90°]", "Cl1": "1 Sn at 2.54 Å, 1 Tl at 3.12 Å and 1 Cs at 3.42 Å", "Cl2": "1 Sn at 2.50 Å, 2 Cs at 3.49 and 3.75 Å and 1 Tl at 3.54 Å", "Cl3": "1 Sn at 2.55 Å, 1 Tl at 3.28 Å and 2 Cs at 3.58 and 3.80 Å"}, "lowest_mixture_of_other_formulas": [{"formula": "CsSn2Cl5", "space_group": "I4/mcm", "share_of_atoms": 0.533, "formation_energy_eV_per_atom": -1.546, "structure_is_from": "the Materials Project"}, {"formula": "Tl3SnCl5", "space_group": "P4_1", "share_of_atoms": 0.3, "formation_energy_eV_per_atom": -1.229, "structure_is_by_analogy": true}, {"formula": "CsSnCl3", "space_group": "P2_1/c", "share_of_atoms": 0.167, "formation_energy_eV_per_atom": -1.724, "structure_is_from": "the Materials Project"}], "energy_above_that_mixture_meV_per_atom": 36}, "notes_on_the_results": {"notes": ["DFT reaches this structure both by itself and after a learned potential has taken the relaxation's first steps. No distortion of lower symmetry was looked for, except any that an order of spins or orbitals brings, so the crystal may be unstable against one.", "Through its 6 Cl, Tl shares edges with 2 Sn, and corners with 2 Sn. Through its 3 Cl, Sn shares an edge with 1 Tl, and a corner with 1 Tl. That count leaves out Cs.", "No moments survive from a start with parallel spins.", "The band gap is direct, at Γ."], "on_the_method": {"known_error": "On compounds with a large volume per atom in our tests, it missed measured formation enthalpies by 0.06 eV per atom and volumes by 1.7% on average. Its competing phases and elements may have used any of our builds. Put on one zero, their energies agreed within 0.13 meV per atom in nine of ten, but about one magnetic run in fifty ended in another state."}}, "run_times": {"relaxation_and_ground_state": ["The learned potential PET-MAD, first guess at the structure, which DFT may not use (20 atoms): 14 s on 4 vCPUs (AMD EPYC).", "Our DFT code, r²SCAN+rVV10 single point, 2 runs (20 atoms, 16 k-points, spin-polarised): 5 to 18 s each on 16 vCPUs.", "Our DFT code, r²SCAN+rVV10 single point (20 atoms, 12 k-points): 14 s on 4 vCPUs (Intel Xeon).", "Our DFT code, r²SCAN+rVV10 relaxation, 4 runs (20 atoms): from 12 s (12 k-points, 2 steps) to 23 s (16 k-points, 8 steps) on 16 vCPUs, summing to 74 s.", "Our DFT code, r²SCAN+rVV10 single point with band energies, 2 runs (20 atoms, 16 k-points): 13 s (bands at 5 k-points) and 30 s (bands at 51 k-points) on 16 vCPUs (Intel Xeon).", "Our DFT code, r²SCAN+rVV10+SOC single point with band energies, 2 runs (20 atoms, 12 k-points): 22 s (with a search for the band edges over many further k-points) and 23 s (bands at 10 k-points) on 16 vCPUs (Intel Xeon).", "Together these used 51 vCPU-minutes."]}}